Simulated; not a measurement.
{"formula": "HgCl2", "space_group": "Pnma", "property": "the gap, split-off energies, and Rashba and valley splittings of an insulator", "method": {"name": "a study of the band edges with spin–orbit coupling, starting from the crystal as relaxed in r²SCAN+rVV10", "program": "dft", "settings": {"functional": "r2SCAN"}, "run_in": "r²SCAN with spin–orbit coupling", "as_run": ["The DFT code calculated the crystal again in r²SCAN with spin–orbit coupling, self-consistently and with no atom moved."], "in_general": "The DFT code finds the band edges self-consistently with spin–orbit coupling, on the ground state's structure. A Rashba or other linear coefficient is half the slope at which the spins' branches part, from where time reversal joins them. In r²SCAN, split-off energies lie typically 5% under the measurements in Carrier and Wei (arXiv:cond-mat/0403409). One giant Rashba splitting matches Sakano's photoemission (arXiv:1205.3005). The gaps are too narrow. The DFT code gives the levels and spins. Our own scripts take their differences and slopes, and take the crystal field out of a split-off energy by Hopfield's model."}, "notes": ["The DFT code calculated the crystal again in r²SCAN with spin–orbit coupling, self-consistently and with no atom moved.", "The crystal has an inversion, which with time reversal keeps every level twofold, so no band's spins are split."], "caution": "Some of these results are doubtful; see the notes after them.", "structure": {"cell": {"a": 12.642, "b": 5.863, "c": 4.269}, "sites": [["Hg", "4c", 0.1249, 0.25, 0.0462], ["Cl", "4c", 0.2676, 0.25, 0.3831], ["Cl", "4c", 0.4833, 0.25, 0.7941]], "relaxed_in": "r²SCAN+rVV10", "starting_structure": "a measured one from the Crystallography Open Database"}, "values": {"band_gap_with_spin–orbit_coupling_in_r²SCAN_in_eV": 3.19, "split-off_energy_of_the_valence_edge_in_r²SCAN_in_eV": null, "spin_splitting_at_the_valence_edge_in_r²SCAN_in_meV": 0, "linear_coefficient_of_the_valence_edge's_spin_splitting_in_r²SCAN_in_eV_Å": 0, "share_of_Rashba's_pattern_in_the_valence_edge's_spins_in_r²SCAN_in_%": 0, "share_of_the_valence_edge's_spins_on_one_axis_in_r²SCAN_in_%": null, "overall_share_of_the_valence_edge's_spins_on_one_axis_in_r²SCAN_in_%": null, "split-off_energy_of_the_conduction_edge_in_r²SCAN_in_eV": null, "spin_splitting_at_the_conduction_edge_in_r²SCAN_in_meV": 0, "linear_coefficient_of_the_conduction_edge's_spin_splitting_in_r²SCAN_in_eV_Å": 0, "share_of_Rashba's_pattern_in_the_conduction_edge's_spins_in_r²SCAN_in_%": 0, "share_of_the_conduction_edge's_spins_on_one_axis_in_r²SCAN_in_%": null, "overall_share_of_the_conduction_edge's_spins_on_one_axis_in_r²SCAN_in_%": null, "valley_splitting_of_the_valence_edge_in_r²SCAN_in_meV": 0}, "notes_on_the_results": {"notes": ["Band gap with the coupling: 3.19 eV, direct, at Γ, against 3.20 eV without it.", "Without the coupling, the valence edge at Γ has three levels within 193 meV. With it, the second pair of levels there lies 151 meV lower than the first, and the third 236 meV lower. The closest fit to one threefold level has a split-off energy of 103 meV. That doesn't count as a value, since without the coupling another level lies only 116 meV beyond them, and may be among those pairs.", "Without the coupling, the conduction edge isn't a threefold level that lies clear of the other bands, so it gets no split-off energy."]}, "run_times": {"this_calculation": ["r²SCAN single point, 2 runs (12 atoms): 5 s (32 k-points) and 15 s (150 k-points) on 4 vCPUs.", "r²SCAN single point with band energies (12 atoms, 32 k-points, bands at 72 k-points): 7 s on 16 vCPUs (AMD EPYC).", "r²SCAN single point with band energies (12 atoms, 32 k-points, bands at 4 k-points): 10 s on 4 vCPUs (Intel Xeon).", "r²SCAN+SOC single point with band energies (12 atoms, 32 k-points, with a search for the band edges over many further k-points): 90 s on 16 vCPUs (AMD EPYC).", "Together these used 28 vCPU-minutes."]}}